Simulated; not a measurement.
{"formula": "Fe3Al5", "space_group": "P4/mmm", "property": "phonon-limited electrical resistivity", "method": {"name": "An attempt at harmonic phonons and their coupling to each spin's electrons by linear response in PBEsol, without spin–orbit coupling", "program": "dft", "known_error": "It leaves out magnons and disorder of the spins, and in our tests it gave 0.24 to 0.79 times the measured resistivities of seven magnets that are ordered at 300 K, and Fe's current a polarisation of 21%, against 77% measured in a film (arXiv:2412.20531)."}, "notes": ["It's in PBEsol since we don't run r²SCAN's linear response on magnets.", "The remaining notes are on the crystal's structure and ground state.", "r²SCAN puts the magnetic metals Cr, Fe and Co too low in energy beside many of their compounds, so one that has been made can seem unstable, most of all where that element is among its competing phases.", "r²SCAN can give a metal moments that are too large, or that the real one lacks, and can choose the wrong order."], "structure": {"cell": {"a": 2.967, "c": 11.348}, "sites": [["Fe", "1a", 0, 0, 0], ["Fe", "2h", 0.5, 0.5, 0.3729], ["Al", "1b", 0, 0, 0.5], ["Al", "2g", 0, 0, 0.2638], ["Al", "2h", 0.5, 0.5, 0.1149]], "relaxed_in": "r²SCAN", "starting_structure": "a guess, made by putting other elements into another crystal's structure, and relaxing or resizing it with learned potentials"}, "values": {"resistivity_300K_microohm_cm": null}, "ground_state": {"method": "r²SCAN", "program": "dft", "energy_above_hull_meV_per_atom": 33, "magnetic_order": "antiferromagnetic"}, "notes_on_the_results": {"notes": ["No value is given. PBEsol loses its moments, so the response would be of another state than the ground state's. Either state may be the real one."]}, "run_times": {"this_property": ["PBEsol single point, 3 runs (16 atoms): from 11 s (50 k-points, spin-polarised) to 31 s (432 k-points, spin-polarised) on 4 vCPUs (Intel Xeon), summing to 58 s.", "PBEsol relaxation (16 atoms, 196 k-points, 6 steps): 21 s on 4 vCPUs (Intel Xeon).", "Together these used 5.3 vCPU-minutes."]}}